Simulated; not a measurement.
{"formula": "CsK3Ag2Sb2", "space_group": "Pm", "property": "band gap", "method": {"name": "HSE06, without phonons or spin–orbit coupling, but for the values that name the coupling", "program": "dft", "known_error": "In our tests on 80 compounds of Cu or Ag, HSE06 missed the measured gap by 0.35 eV on average, and was usually too narrow."}, "notes": ["The change that spin–orbit coupling makes to the gap is from HSE06 made self-consistent with it.", "Coordinates of k are in the reciprocal axes of the conventional cell."], "structure": {"cell": {"a": 6.445, "b": 6.278, "c": 7.22, "beta": 104.38}, "sites": [["Cs", "1a", 0, 0, 0], ["K", "1a", 0.3602, 0, 0.6749], ["K", "1b", 0.0959, 0.5, 0.3467], ["K", "1b", 0.7464, 0.5, 0.6769], ["Ag", "2c", 0.5568, 0.2531, 0.1814], ["Sb", "1a", 0.7958, 0, 0.4532], ["Sb", "1b", 0.3142, 0.5, 0.9067]], "relaxed_in": "r²SCAN+rVV10", "starting_structure": "a calculated one from the Open Quantum Materials Database"}, "values": {"band_gap_eV": 1.59, "gap_type": "indirect", "valence_top_at": "zone-boundary point k = (0.5, 0, −0.5)", "conduction_bottom_at": "Γ", "least_direct_gap_eV": 1.67, "least_direct_gap_at": "Γ", "band_gap_with_spin_orbit_eV": 1.55, "least_direct_gap_with_spin_orbit_eV": 1.63}, "ground_state": {"method": "r²SCAN+rVV10", "program": "dft", "energy_above_hull_meV_per_atom": 15, "band_gap_eV": 1.3, "band_gap_with_spin_orbit_eV": 1.27, "magnetic_order": "none"}, "run_times": {"this_property": ["HSE06 single point with band energies, 2 runs (8 atoms): 21 s (18 k-points, bands at 2 k-points) and 24 s (64 k-points, bands at 1 k-point) on 16 vCPUs (Intel Xeon).", "HSE06+SOC single point with band energies (8 atoms, 18 k-points, bands at 2 k-points): 3.1 min on 16 vCPUs (Intel Xeon).", "Together these used 61 vCPU-minutes."]}}